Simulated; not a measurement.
{"formula": "La2S3", "space_group": "R-3c", "property": "refractive index and optical absorption", "method": {"name": "r²SCAN+rVV10 by independent particles, moved to HSE06's gap, without excitons, local fields, phonons or spin–orbit coupling", "program": "dft", "known_error": "In our tests on 54 crystals with direct gaps over 1.2 eV, it missed the refractive index measured below the gap by 3% on average, while Abbe numbers were about a quarter too high, and absorption near the edge was often only half the measured."}, "notes": ["r²SCAN+rVV10 misplaces the f levels of La, so the transitions from or to them are unreliable.", "The onsets share the error of HSE06's gap. In our tests on 150 semiconductors to which it gave 1 to 4 eV, HSE06 missed the measured gap by 0.3 eV on average, and was up to about 1 eV too narrow in ionic ones.", "Coordinates of k are in the reciprocal axes of the conventional cell.", "The remaining notes are on the crystal's structure and ground state.", "The gap in r²SCAN+rVV10 is typically 20 to 30% too narrow, by our tests."], "values": {"refractive_index_at_long_wavelengths": 2.33, "electronic_permittivity": 5.41, "refractive_index_at_589_nm": 2.45, "refractive_index_at_589_nm_by_polarisation": {"across c": 2.47, "along c": 2.42}, "birefringence_at_long_wavelengths": 0.049, "birefringence_at_589_nm": 0.055, "abbe_number": 14, "onset_of_direct_absorption_at_1_per_μm_eV": 3.7, "onset_above_band_gap_eV": 0.06, "onset_of_direct_absorption_at_10_per_μm_eV": 3.79, "direct_absorption_at_589_nm_per_μm": 0, "efficiency_of_an_ideal_solar_cell_0.5_μm_thick_by_direct_absorption_percent": 0.5}, "measured": ["Measured on La2S3 (γ, Th3P4-defect structure, I-43d): electronic permittivity 7.", "Measured on La2S3 (phase not stated): refractive index 2.85 (at 589 nm).", "Measured on La2S3 (γ, Th3P4-defect structure, I-43d): refractive index 2.8 (at 550 nm).", "Measured on La2S3 (phase not stated): refractive index 2.85 (at 589 nm, only one index listed)."], "structure": {"cell": {"a": 7.348, "c": 18.857}, "sites": [["La", "12c", 0, 0, 0.1435], ["S", "18e", 0.2915, 0, 0.25]], "relaxed_in": "r²SCAN+rVV10", "starting_structure": "a calculated one from the Alexandria database"}, "ground_state": {"method": "r²SCAN+rVV10", "program": "dft", "energy_above_hull_meV_per_atom": 104, "magnetic_order": "none"}, "notes_on_the_results": {"notes": ["Every transition is moved up by 0.60 eV, which makes the least direct gap 3.70 eV, as in HSE06. The band gap in HSE06 is 3.65 eV, and without phonons nothing is absorbed between the two.", "The transition across r²SCAN+rVV10's least direct gap, at a point near k = (0.29, 0.29, 0), is weak: its Kane energy 2|p|²/m is 0.30 eV, as a mean over polarisations (0.43 across c and 0.03 along c). The first transition at that point whose mean Kane energy is 1 eV or more lies 0.83 eV higher. But absorption is strong just above that gap, so the transition across the least direct gap doesn't describe the edge.", "The polarisations' onsets lie close together: their spread, from where one reaches 1 per μm to where all do, is 0.01 eV.", "Up to 11 eV, the mean ε₂, smoothed by 0.1 eV, has peaks of 9.8 at 4.9 eV, 7.9 at 6.0 eV and 7.2 at 7.7 eV.", "The remaining notes are on the crystal's structure and ground state.", "The crystal lies 104 meV per atom above another structure of this formula, a measured one (COD 1527122) in space group Pnma."]}, "run_times": {"this_property": ["HSE06 single point with band energies (10 atoms, 16 k-points, bands at 6 k-points): 10 s on 16 vCPUs (AMD EPYC).", "r²SCAN+rVV10 single point with independent-particle optics (10 atoms, 4×4×4 k-mesh, 141 bands, k·p interpolation between the k-points): 70 s on 4 vCPUs (Intel Xeon).", "r²SCAN+rVV10 single point with independent-particle optics (10 atoms, 4×4×4 k-mesh, 1 k-point for the optics, 71 empty bands): 36 s on 4 vCPUs (Intel Xeon).", "Together these used 9.7 vCPU-minutes."]}}